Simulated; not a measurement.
{"formula": "CaSc2O4", "space_group": "Fd-3m", "property": "orbital make-up of the electronic states", "method": {"name": "r²SCAN, with Löwdin's projections of the states", "program": "our DFT code", "known_error": "In our tests on 61 crystals, our DFT code and VASP agreed within 0.05 eV on a centre and 1 point on a share nine times in ten, but another choice of orbitals often changes a share by 10 to 60% of itself, and typically moves a centre by 0.1 eV, or by 0.3 for an early metal's d and 0.7 for a metal's p."}, "notes": ["Our DFT code projects the states on free atoms' orbitals, made orthogonal by Löwdin's method, and our own script averages over energy, so counts and shares are approximate.", "A shell's centre is the mean energy of the middle 80% of its filled states, over all its element's atoms, and its marks are the means around their 10% and 90% points. Its count includes its share of the bonds, so a formally empty shell has one too.", "What a shell has below the lowest energy that is counted, as in the 2s bands of N, O and F, is left out, so its count can be short.", "Energies are from the valence-band top, and states are counted down to −12 eV. A shell may have gaps between its marks, so its centre is a mean and needn't be a level. Weight in a distant band can pull a mark far out, and the centre too.", "The shares of the highest filled and the lowest empty state are means over any states that are degenerate with them. Those within 0.3 eV can differ, since a flatter band nearby can outweigh that state.", "The rest of the states lies in shells that aren't named, such as most elements' outer s, or in no orbital, as between the atoms. Most metals' empty p shells aren't projected on, so their neighbours' counts and shares take in part of that weight.", "The empty d shell of Ca is projected on for the shares, and not for the counts.", "The d shells of Ca and Sc are wide enough to take in part of the neighbours' states, so their weight in the filled states can be too high.", "The remaining notes are on the crystal's structure and ground state.", "The gap in r²SCAN is typically 20 to 30% too narrow, by our tests."], "structure": {"origin_choice": 2, "cell": {"a": 9.068}, "sites": [["Ca", "8a", 0.125, 0.125, 0.125], ["Sc", "16d", 0.5, 0.5, 0.5], ["O", "32e", 0.2662, 0.2662, 0.2662]], "relaxed_in": "r²SCAN", "starting_structure": "a calculated one from the Open Quantum Materials Database"}, "values": {"filled_shells": {"Sc 3d": {"electrons_per_atom": 1.2, "centre_eV": -1.98, "lower_mark_eV": -2.8, "upper_mark_eV": -1.0}, "O 2p": {"electrons_per_atom": 5.1, "centre_eV": -1.47, "lower_mark_eV": -2.6, "upper_mark_eV": -0.3}}, "shares_within_0.3_eV_of_the_valence_band_top_percent": {"O 2p": 95, "Ca 3d": 2, "Sc 3d": 1, "the rest": 2}, "shares_within_0.3_eV_of_the_conduction_band_bottom_percent": {"Sc 3d": 89, "Ca 3d": 6, "O 2p": 4, "the rest": 1}, "shares_of_the_highest_filled_state_percent": {"O 2p": 97, "the rest": 2}, "shares_of_the_lowest_empty_state_percent": {"Sc 3d": 90, "Ca 3d": 7, "O 2p": 2, "the rest": 1}}, "ground_state": {"method": "r²SCAN", "program": "our DFT code", "energy_above_hull_meV_per_atom": 25, "magnetic_order": "none"}, "notes_on_the_results": {"notes": ["The remaining notes are on the crystal's structure and ground state.", "The crystal lies 25 meV per atom above another structure of this formula, a measured one (COD 1528585) in space group Pnma."]}, "run_times": {"this_property": ["Our DFT code, r²SCAN single point with density of states, 2 runs (14 atoms, 5×5×5 k-mesh, 11×11×11 k-mesh for the density of states): 7 s each on 16 vCPUs (AMD EPYC).", "Of these, the runs added for the analysis of the shells (methods run: r²SCAN) used 1.9 vCPU-minutes.", "Of these, the runs added for the analysis of the band edges (methods run: r²SCAN) used 1.9 vCPU-minutes.", "A calculation may also rest on runs that weren't added for it."]}}